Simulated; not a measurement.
{"material": "amorphous SiO₂/largely crystalline HfO₂ with an oxide layer of 75% Pa and 25% In", "family": "dipole layers between amorphous silica and largely crystalline hafnia", "design": {"dopant": "In", "codopant": "Pa", "share": 75}, "added_cations_1e14_per_cm2": {"In": 1.81, "Pa": 5.44}, "method": "Learned potentials made this structure. NEP89 quenched the two films, and PET-MAD relaxed them, and then, with every mass set to 25 u, melted the middle of the stack at 5000 K, held it at 3200 K for 4.5 ps, cooled it to 1400 K in 9 ps and then to 100 K, and relaxed it. r²SCAN at 500 eV (PAW, Γ point, dipole correction) then relaxed it for up to 12 steps, towards 0.12 eV/Å. Atoms tagged 0 stayed where the potentials put them, and those tagged 2 moved as one body. The undoped stacks' and crystalline oxides' values were calculated beforehand in the DFT code, with the same PAW files. A threshold shift is the vacuum step of a blank, which is the same stack with a layer of HfO₂, less this stack's.", "check_against_measurements": "This method missed its check: for six elements, differences between mean shifts were 0.32 V off, where 0.25 was allowed and predicting no change gives 0.44. That supports a large change's direction, and not its size. The other quantities are unchecked. No measured shift was compared for In. No measured shift was compared for Pa.", "limits": "There is no silicon channel, gate metal or fixed charge, and the layer was put at the interface by hand. The potentials have no explicit long-range electrostatics. PET-MAD's energies favour large dipoles more than r²SCAN's do, so it probably exaggerates differences between layers. The slab's free faces can set its gap. The melt's height is fixed by an assumed volume for each oxide, which the added thickness mostly repeats.", "note": "This is one small glass. Its step scatters from glass to glass by 0.6 to 1.2 V, depending on the layer, so only the mean of many is a prediction. A state's shares are as the DFT code divides it among the atoms, and another division would give other shares.", "zero_of_the_shifts": "The blank only adds HfO₂ to HfO₂, which should shift nothing, yet its vacuum step lies 0.26 ± 0.05 V from that of the stack with no layer, for an unknown cause. So the zero of these shifts is unsure by about that much, and those from the blank were mostly more negative than the measured ones. This layer's mean shift is negative from the blank and positive from the stack with no layer, so the calculation doesn't show which way it moves a threshold.", "threshold_shift_of_all_cells_V": {"mean": -0.176, "standard_error": 0.06, "cells": 127, "mean_from_the_stack_with_no_layer": 0.085}, "r2SCAN": {"vacuum_step_hafnia_less_silica_eV": -0.625, "slab_gap_eV": 2.414, "highest_filled_state_shares": {"O": 0.95, "Si": 0.0, "Hf": 0.05, "Pa": 0.0, "In": 0.0}, "lowest_empty_state_shares": {"O": 0.11, "Si": 0.0, "Hf": 0.01, "Pa": 0.88, "In": 0.0}, "threshold_shift_V": -0.792, "largest_force_left_eV_per_angstrom": 0.09, "dopants": {"In": {"effective_coordination_number": 5.17, "oxygen_bond_angstrom": 2.136, "share_of_its_oxygens_on_Si": 0.56, "share_of_its_oxygens_on_Hf": 0.11}, "Pa": {"effective_coordination_number": 5.16, "oxygen_bond_angstrom": 2.166, "share_of_its_oxygens_on_Si": 0.19, "share_of_its_oxygens_on_Hf": 0.67}}, "Si_O_Si_bridges": 42, "oxygens_on_one_Si": 12, "O_O_bonds": 0}, "structure_from_the_learned_potentials": {"cell_angstrom": [10.5, 10.5, 30.0], "elements": "O O O O O O Si O O O O O Si Si O O Si O O Si O O Si Si O O O Si O Si Si O O O O O Si O O O Si O O Si Si Si O Si Si Si Si Si O O Si Si O O O O O Si O O Si O O O O O O O Hf O Hf Hf O Hf Hf Hf O Hf O O O O O O O Hf Hf O Hf Hf O O O O Hf O O O Hf O O O O Hf O O O O O Hf O O O Hf Hf Hf O Hf O O O Hf Hf O O O O O O O O O O Hf Hf O O O Hf O Pa In O O O O O Pa O O In O O O Pa O O O O Pa O O Pa Pa O O", "tags": "11011101000011110100001111110101011001101010001011111001111110011000000121112121222212212121211121221121211211122111211112222122112212222121112211111111111111111111111111", "positions_angstrom": [[8.774, 4.032, 17.36], [4.917, 1.907, 13.307], [5.738, 10.232, 6.476], [6.329, 5.784, 15.786], [1.519, 3.008, 17.151], [4.155, 0.664, 11.132], [6.43, 6.566, 7.704], [2.097, 5.673, 11.255], [1.25, 0.537, 7.589], [0.655, 1.933, 5.469], [3.642, 8.702, 6.914], [6.142, 5.999, 9.226], [5.179, 3.33, 12.571], [5.195, 6.922, 10.186], [10.047, 1.398, 9.265], [1.69, 0.112, 12.688], [0.728, 7.141, 8.105], [2.249, 1.822, 9.643], [9.621, 7.134, 5.558], [8.644, 1.46, 8.443], [10.139, 5.967, 7.863], [3.02, 0.403, 5.796], [9.532, 4.703, 12.462], [9.013, 10.478, 11.966], [5.992, 10.096, 12.572], [8.009, 1.054, 11.276], [6.068, 8.144, 10.806], [3.381, 5.46, 12.186], [0.461, 9.756, 5.363], [2.586, 6.796, 15.016], [0.999, 1.764, 8.626], [3.721, 3.874, 12.109], [2.16, 6.698, 7.453], [0.83, 7.324, 9.674], [6.275, 3.124, 11.404], [4.944, 6.432, 6.99], [1.363, 0.512, 5.973], [7.729, 2.548, 9.263], [8.25, 9.037, 12.093], [7.773, 0.113, 8.217], [3.239, 0.511, 9.786], [8.379, 9.39, 6.047], [3.685, 9.717, 19.261], [7.14, 9.61, 7.104], [4.124, 10.233, 6.853], [3.674, 7.267, 7.625], [8.883, 3.568, 11.483], [10.28, 2.947, 6.453], [0.911, 6.751, 11.161], [6.691, 8.689, 12.188], [1.257, 9.639, 11.469], [7.725, 2.602, 10.884], [0.207, 4.01, 13.354], [0.056, 8.493, 7.51], [9.87, 8.713, 6.057], [4.613, 0.443, 12.689], [10.266, 10.058, 11.024], [9.769, 2.519, 15.509], [10.077, 5.971, 11.593], [8.796, 9.286, 20.837], [6.836, 3.259, 15.527], [9.252, 5.818, 6.506], [8.962, 2.128, 6.991], [4.654, 6.17, 11.481], [5.708, 4.383, 15.267], [9.746, 4.379, 5.862], [3.961, 7.389, 9.22], [6.796, 8.162, 7.767], [7.65, 5.815, 6.912], [4.055, 0.388, 8.347], [0.745, 3.134, 7.769], [2.26, 9.77, 10.172], [5.204, 6.574, 23.106], [8.824, 4.093, 20.383], [3.453, 8.43, 17.598], [8.536, 5.439, 18.886], [5.203, 2.69, 24.58], [7.109, 7.998, 20.53], [3.453, 3.986, 24.21], [7.759, 6.603, 14.752], [1.704, 2.691, 24.582], [6.955, 9.237, 24.207], [10.454, 0.207, 22.821], [6.953, 2.736, 22.625], [10.321, 9.627, 18.819], [5.206, 7.942, 24.578], [5.203, 10.383, 24.632], [0.114, 9.99, 15.787], [3.452, 2.736, 22.625], [2.003, 5.827, 19.142], [3.454, 9.237, 24.207], [9.386, 7.367, 18.516], [6.951, 3.986, 24.21], [10.493, 2.994, 20.581], [6.699, 9.762, 19.631], [3.486, 1.791, 18.833], [3.454, 0.208, 22.818], [5.379, 9.234, 17.319], [8.702, 6.573, 23.108], [10.457, 7.987, 22.621], [1.416, 6.728, 20.788], [8.616, 1.624, 21.024], [10.454, 9.234, 24.209], [1.794, 1.655, 20.969], [3.455, 5.459, 22.821], [9.518, 6.335, 15.796], [5.232, 1.565, 20.757], [1.703, 6.572, 23.105], [3.833, 7.627, 15.739], [8.435, 0.067, 17.392], [7.115, 1.711, 18.869], [8.704, 7.942, 24.579], [8.703, 10.383, 24.637], [6.921, 2.974, 20.5], [0.232, 5.199, 18.392], [4.325, 3.941, 15.935], [10.454, 2.734, 22.628], [8.628, 0.27, 19.468], [10.407, 8.11, 20.419], [3.477, 3.061, 20.502], [3.582, 4.464, 18.992], [5.205, 1.323, 23.107], [3.455, 7.986, 22.623], [1.703, 5.132, 24.633], [5.203, 5.132, 24.634], [5.272, 5.615, 19.467], [1.704, 1.323, 23.109], [8.705, 2.692, 24.582], [6.747, 4.318, 18.947], [5.202, 4.126, 20.933], [8.7, 5.132, 24.636], [6.952, 5.459, 22.82], [7.123, 0.484, 14.991], [6.957, 7.987, 22.622], [1.703, 7.941, 24.576], [6.956, 0.211, 22.819], [1.704, 10.382, 24.635], [5.285, 0.465, 18.864], [10.453, 3.986, 24.211], [1.371, 9.489, 20.778], [5.435, 6.871, 21.006], [8.737, 6.716, 20.907], [8.706, 1.324, 23.111], [10.451, 5.459, 22.822], [7.933, 1.888, 16.524], [0.382, 1.977, 13.711], [1.924, 5.596, 15.911], [1.538, 7.777, 18.013], [2.663, 10.374, 16.866], [4.033, 10.118, 14.003], [3.129, 6.113, 13.637], [3.294, 2.132, 16.511], [3.836, 6.856, 18.698], [7.844, 8.391, 15.756], [1.978, 9.968, 14.7], [2.136, 1.706, 14.77], [8.396, 5.34, 13.4], [1.45, 7.946, 14.889], [1.719, 0.235, 19.265], [6.914, 6.79, 18.895], [5.647, 4.442, 13.644], [10.36, 1.623, 19.126], [5.29, 1.237, 16.895], [5.946, 9.456, 15.333], [6.497, 7.78, 13.532], [9.479, 0.591, 13.358], [10.018, 8.464, 16.827], [0.124, 4.427, 16.283], [1.638, 4.119, 20.456], [1.264, 8.092, 12.006]]}, "structure_after_r2SCAN": {"cell_angstrom": [10.5, 10.5, 30.0], "elements": "O O O O O O Si O O O O O Si Si O O Si O O Si O O Si Si O O O Si O Si Si O O O O O Si O O O Si O O Si Si Si O Si Si Si Si Si O O Si Si O O O O O Si O O Si O O O O O O O Hf O Hf Hf O Hf Hf Hf O Hf O O O O O O O Hf Hf O Hf Hf O O O O Hf O O O Hf O O O O Hf O O O O O Hf O O O Hf Hf Hf O Hf O O O Hf Hf O O O O O O O O O O Hf Hf O O O Hf O Pa In O O O O O Pa O O In O O O Pa O O O O Pa O O Pa Pa O O", "tags": "11011101000011110100001111110101011001101010001011111001111110011000000121112121222212212121211121221121211211122111211112222122112212222121112211111111111111111111111111", "positions_angstrom": [[8.891, 3.777, 17.254], [4.923, 1.799, 13.304], [5.738, 10.232, 6.476], [6.436, 5.554, 15.78], [1.719, 2.917, 17.068], [4.182, 0.57, 11.132], [6.43, 6.566, 7.704], [2.143, 5.577, 11.158], [1.25, 0.537, 7.589], [0.655, 1.933, 5.469], [3.642, 8.702, 6.914], [6.142, 5.999, 9.226], [5.206, 3.21, 12.553], [5.18, 6.892, 10.184], [10.05, 1.396, 9.263], [1.658, -0.017, 12.688], [0.728, 7.141, 8.105], [2.239, 1.768, 9.665], [9.621, 7.134, 5.558], [8.644, 1.46, 8.443], [10.139, 5.967, 7.863], [3.02, 0.403, 5.796], [9.598, 4.523, 12.462], [9.015, 10.37, 11.841], [6.067, 10.022, 12.601], [8.001, 0.912, 11.112], [6.024, 8.117, 10.82], [3.405, 5.332, 12.11], [0.461, 9.756, 5.363], [2.64, 6.608, 14.969], [0.999, 1.764, 8.626], [3.77, 3.753, 12.027], [2.16, 6.698, 7.453], [0.802, 7.276, 9.681], [6.325, 3.006, 11.418], [4.944, 6.432, 6.99], [1.363, 0.512, 5.973], [7.738, 2.564, 9.241], [8.28, 8.917, 11.993], [7.773, 0.113, 8.217], [3.243, 0.462, 9.792], [8.379, 9.39, 6.047], [3.811, 9.43, 19.192], [7.14, 9.61, 7.104], [4.124, 10.233, 6.853], [3.674, 7.267, 7.625], [8.965, 3.387, 11.48], [10.28, 2.947, 6.453], [0.938, 6.642, 11.14], [6.725, 8.602, 12.181], [1.261, 9.524, 11.437], [7.757, 2.498, 10.858], [0.241, 3.827, 13.405], [0.056, 8.493, 7.51], [9.87, 8.713, 6.057], [4.66, 0.328, 12.68], [10.293, 9.946, 10.935], [9.895, 2.251, 15.513], [10.152, 5.803, 11.614], [8.928, 9.002, 20.754], [6.926, 3.008, 15.445], [9.252, 5.818, 6.506], [8.962, 2.128, 6.991], [4.675, 6.084, 11.458], [5.813, 4.16, 15.247], [9.746, 4.379, 5.862], [3.961, 7.389, 9.22], [6.796, 8.162, 7.767], [7.65, 5.815, 6.912], [4.055, 0.388, 8.347], [0.745, 3.134, 7.769], [2.288, 9.698, 10.166], [5.336, 6.281, 23.02], [8.964, 3.814, 20.278], [3.547, 8.145, 17.557], [8.658, 5.209, 18.82], [5.335, 2.397, 24.493], [7.231, 7.725, 20.454], [3.586, 3.693, 24.123], [7.82, 6.414, 14.721], [1.836, 2.398, 24.496], [7.087, 8.944, 24.121], [10.586, -0.086, 22.735], [7.086, 2.444, 22.539], [10.45, 9.382, 18.738], [5.338, 7.65, 24.491], [5.336, 10.09, 24.545], [0.156, 9.791, 15.674], [3.584, 2.443, 22.538], [2.111, 5.509, 19.042], [3.586, 8.944, 24.121], [9.464, 7.162, 18.426], [7.084, 3.694, 24.123], [10.612, 2.702, 20.508], [6.82, 9.495, 19.562], [3.576, 1.496, 18.732], [3.586, -0.084, 22.732], [5.487, 8.924, 17.261], [8.834, 6.28, 23.021], [10.589, 7.694, 22.535], [1.536, 6.422, 20.672], [8.743, 1.346, 20.935], [10.586, 8.941, 24.122], [1.92, 1.362, 20.872], [3.587, 5.166, 22.734], [9.576, 6.129, 15.748], [5.349, 1.288, 20.642], [1.835, 6.28, 23.019], [3.902, 7.432, 15.651], [8.557, -0.185, 17.321], [7.248, 1.454, 18.77], [8.836, 7.649, 24.492], [8.835, 10.09, 24.55], [7.061, 2.712, 20.418], [0.316, 4.986, 18.267], [4.44, 3.717, 15.939], [10.587, 2.441, 22.541], [8.748, -0.012, 19.401], [10.544, 7.825, 20.323], [3.611, 2.769, 20.424], [3.719, 4.16, 18.929], [5.337, 1.03, 23.021], [3.587, 7.693, 22.536], [1.836, 4.839, 24.546], [5.335, 4.84, 24.548], [5.393, 5.334, 19.394], [1.836, 1.03, 23.023], [8.837, 2.399, 24.496], [6.891, 4.059, 18.872], [5.34, 3.836, 20.849], [8.832, 4.839, 24.549], [7.084, 5.166, 22.734], [7.234, 0.295, 14.983], [7.089, 7.694, 22.536], [1.835, 7.648, 24.49], [7.088, -0.082, 22.733], [1.837, 10.089, 24.549], [5.392, 0.178, 18.798], [10.585, 3.694, 24.125], [1.497, 9.196, 20.693], [5.555, 6.594, 20.916], [8.863, 6.427, 20.796], [8.838, 1.031, 23.024], [10.584, 5.166, 22.735], [8.056, 1.686, 16.511], [0.446, 1.741, 13.672], [2.0, 5.425, 15.899], [1.638, 7.594, 17.982], [2.742, 10.127, 16.825], [4.067, 9.96, 13.954], [3.122, 5.925, 13.578], [3.416, 1.907, 16.464], [3.934, 6.537, 18.582], [7.912, 8.196, 15.711], [2.053, 9.762, 14.686], [2.198, 1.516, 14.782], [8.43, 5.147, 13.371], [1.492, 7.746, 14.859], [1.83, -0.055, 19.198], [7.021, 6.532, 18.816], [5.662, 4.313, 13.638], [10.481, 1.362, 19.034], [5.392, 0.93, 16.812], [6.036, 9.296, 15.326], [6.561, 7.669, 13.516], [9.427, 0.534, 13.22], [10.066, 8.272, 16.747], [0.22, 4.209, 16.186], [1.75, 3.824, 20.335], [1.284, 7.983, 11.997]]}, "run_times": ["melt and quench of 2 cells with the learned potential PET-MAD, 64 runs (170 atoms): 4,447 to 6,312 s each on 4 vCPUs (AMD EPYC).", "r²SCAN relaxation, 128 runs (170 atoms): 335 to 3,341 s each on 16 vCPUs (AMD EPYC, Intel Xeon).", "HSE06 single point, 4 runs (170 atoms): 583 to 734 s each on 16 vCPUs (AMD EPYC)."]}